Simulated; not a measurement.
{"material": "amorphous Si₆₁B₃₃H₆ at 2.066 g/cm³", "nominal_atomic_percent": {"B": 33.0, "H": 6.0, "Si": 61.0}, "how_its_cells_were_made": "Learned potentials (NEPs) cooled 6 melts of about 104 atoms (starting temperature 2300 to 2800 K) at 5 to 6.1 K/ps, at the stated density. Of several coolings of each, the amorphous one of lowest energy was annealed by the learned potential PET-MAD. The amorphous ones were 6 from NEP89. VASP, in r²SCAN+rVV10 without spin, then relaxed each glass's atoms at 0 K. Springs hindered gas molecules from forming while it was hot, and where there is Si they also hinder any O from bonding to C or H. The density is an input. So fast a quench leaves far more dangling bonds than a real film has, and the composition may really crystallise or unmix.", "cells": 6, "density": {"method": "It's an input.", "g_per_cm3": 2.07}, "pressure": {"method": "The static pressure at that density, in r²SCAN+rVV10 by our DFT code.", "known_error": "It was within 1.5 GPa of VASP's in 19 films. It depends on the quench, and isn't a prediction of a deposited film's stress.", "gpa": -3.7}, "thermal_conductivity": {"method": "Calculated by the harmonic theory of Allen and Feldman, in r²SCAN+rVV10 without spin, by our plane-wave PAW DFT code. That relaxed each cell's atoms again at its volume, to 0.003 eV/Å, and found its force constants by perturbation theory, at 500 eV and the k-point (¼, ¼, ¼). They were interpolated to 4×4×4 wavevectors, with the long-ranged forces of the Born charges. Those forces are left out in cells 1, 3, 4, 5 and 6, where the filled and empty levels at that k-point, which may be a defect's, lie within 0.5 eV, and the levels there are smeared by 0.05 eV. A mode's diffusivity sums its couplings to the others by the heat flux, and we gave that sum's delta function a Gaussian's standard deviation of 1.2 to 1.3 meV, which is four spacings of the lower half of the modes. The modes have Bose–Einstein statistics, and the structure is frozen at every temperature. Anharmonicity, the long free paths of sound waves, any electrons' heat and a film's interfaces are left out.", "known_error": "It failed its check, and can read far too low. For 17 films of silicon nitride, silicon and carbon at room temperature, it gave a median 0.7 of the measured value, and 0.4 to 1.0 for eight in ten. It told them apart no better than one constant does. Hydrogenated silicon came out at a third of the measured value, and a bulk diamond-like carbon at under a tenth. Three carbon films read 0.8 to 1.5 at room temperature, and 0.4 to 0.9 at 100 K.", "numerical_tests": "In tests on ten networks' cells, more k-points moved the value at 300 K by 1% or less, and the Born charges' forces by up to 3%. Twice the atoms raised silicon's by 11%. VASP's force constants, with our own sum, agreed within about 1% in one cell.", "cautions": ["Some of these results are doubtful; see the notes after them."], "at_300_k_w_per_m_k": 0.622, "its_standard_error_over_the_cells": 0.01, "by_cell_at_300_k_w_per_m_k": {"1": 0.573, "2": 0.647, "3": 0.617, "4": 0.646, "5": 0.638, "6": 0.609}, "thermal_diffusivity_at_300_k_mm2_per_s": 0.358, "by_temperature_w_per_m_k": {"100 K": 0.361, "150 K": 0.483, "200 K": 0.553, "250 K": 0.595, "300 K": 0.622, "400 K": 0.651, "500 K": 0.666, "600 K": 0.675}, "notes_on_the_results": {"cautions": ["In cell 2, halving or doubling the Gaussian changes the value at 300 K by 11%.", "In every cell, halving or doubling the Gaussian changes the value at 100 K by 12 to 19%."]}}, "minimum_thermal_conductivity": {"method": "Cahill and Pohl's formula, for comparison, with the speeds of sound from Voigt's averages of VASP's r²SCAN+rVV10 elastic constants. For those a learned potential proposed how the ions follow a strain.", "known_error": "For 17 films, the value at 300 K was a median 0.75 of the measured one, and 0.55 to 1.5 for eight in ten. It told them apart no better than one constant does.", "longitudinal_and_transverse_speeds_km_per_s": [7.68, 4.72], "at_300_k_w_per_m_k": 1.2, "at_high_temperature_w_per_m_k": 1.5}, "thermodynamics": {"method": "Our harmonic sums over the same r²SCAN+rVV10 modes of our DFT code, at constant volume.", "known_error": "They weren't checked against measurements. They leave out anharmonicity, expansion, the glass transition and the configurational entropy.", "heat_capacity_j_per_g_k": {"100 K": 0.296, "150 K": 0.486, "200 K": 0.638, "250 K": 0.754, "300 K": 0.84, "400 K": 0.955, "500 K": 1.02, "600 K": 1.07}, "vibrational_entropy_at_300_k_j_per_k_and_mole_of_atoms": 16.2, "zero_point_energy_mev_per_atom": 84.6}, "vibrations": {"method": "Our sums over the same harmonic r²SCAN+rVV10 modes and Allen–Feldman diffusivities of our DFT code, with the cells pooled. A participation ratio is 1 where all atoms share a mode's energy equally.", "known_error": "They weren't checked against measurements. In four cells of various glasses, VASP's wavenumbers agreed within about 5 cm⁻¹ (root mean square). So small a cell describes the lowest band poorly, and overstates a localised mode's participation ratio.", "columns": ["per cent of the modes", "their mean diffusivity in mm²/s", "per cent of the conductivity at 300 K", "their mean participation ratio at Γ", "per cent of the infrared intensity at Γ, by the Born charges of cell 2"], "by_wavenumber_per_cm": {"0 to 200": [21.3, 0.693, 57.0, 0.38, 7.6], "200 to 400": [30.4, 0.352, 36.4, 0.37, 17.8], "400 to 600": [25.3, 0.09, 6.2, 0.23, 26.3], "600 to 800": [12.3, 0.018, 0.4, 0.09, 25.8], "800 to 1000": [7.8, 0.009, 0.1, 0.07, 9.8], "1000 to 1200": [0.9, 0.003, 0.0, 0.03, 2.6], "1200 to 1400": [0.1, 0.0, 0.0, 0.02, 0.0], "1400 to 1600": [0.1, 0.0, 0.0, 0.01, 0.0], "1600 to 1800": [0.1, 0.0, 0.0, 0.01, 0.0], "2000 to 2200": [0.6, 0.001, 0.0, 0.01, 2.9], "2200 to 2400": [0.1, 0.0, 0.0, 0.01, 0.0], "2400 to 2600": [1.1, 0.0, 0.0, 0.01, 3.4], "2600 to 2800": [0.1, 0.0, 0.0, 0.01, 3.8]}}, "run_times": ["r²SCAN+rVV10 relaxation, perturbation theory and Allen–Feldman sums in our DFT code, 5 runs (103 to 106 atoms): 577 to 638 s each on 16 vCPUs (AMD EPYC).", "r²SCAN+rVV10 relaxation, perturbation theory with a field and Allen–Feldman sums in our DFT code (103 atoms): 899 s on 16 vCPUs (AMD EPYC)."]}